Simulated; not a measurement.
{"formula": "MnPtRhO6", "space_group": "P-31c", "property": "magnetic ground state among collinear orders", "method": {"name": "r²SCAN", "program": "dft", "known_error": "On oxides and halides that come out as metals without a U in our tests, it told rightly whether a magnet has a net moment or is an antiferromagnet in 25 of 44, and gave moments to 32 of 38 that have no magnetic order. Its competing phases and elements may have used any of our builds. Put on one zero, their energies agreed within 0.13 meV per atom in nine of ten, but about one magnetic run in fifty ended in another state."}, "notes": ["The moments are spins alone, and a site's is that within a sphere whose radius is about 0.4 of its atom's shortest bond. That holds only a third to three quarters of a 4d or 5d ion's spin.", "The values with spin–orbit coupling rest on a further run, with no atom moved and the spins started along c. All the others leave it out.", "In our tests r²SCAN made most magnetic metals' net moments too large, a few by over half. A weak moment can be several times too large, and even a large one may not be real.", "Without a U, r²SCAN can turn an insulating oxide or halide with moments into a metal.", "The magnetic orders were compared without spin–orbit coupling, which is strong on Rh, and can change which is lowest."], "caution": "Some of these results are doubtful; see the notes after them.", "structure": {"cell": {"a": 4.975, "c": 8.348}, "sites": [["Mn", "2b", 0, 0, 0], ["Pt", "2c", "1/3", "2/3", 0.25], ["Rh", "2d", "2/3", "1/3", 0.25], ["O", "12i", 0.0019, 0.3331, 0.6197]], "relaxed_in": "r²SCAN", "starting_structure": "a calculated one from the Alexandria database"}, "values": {"magnetic_order": "ferrimagnetic", "kind_of_order_is_decided_in_this_method": true, "net_moment_μB_per_formula_unit": 1.0, "magnetisation_T": 0.13, "site_moments_μB": {"Mn": [2.4, -2.49], "Pt": 0.09, "Rh": 0.35, "O": [0.11, 0.06]}, "spin_polarisation_at_fermi_level_percent": -91, "whole_band_gap_of_the_insulating_spin_eV": 0.73, "with_spin_orbit": {"sizes_of_spin_moments_μB": {"Mn": 2.45, "Rh": 0.35}, "net_spin_moment_μB_per_formula_unit": 0.98}, "without_it_on_the_same_k_points": {"sizes_of_spin_moments_μB": {"Mn": 2.44, "Rh": 0.35}, "net_spin_moment_μB_per_formula_unit": 1.0}, "list_of_orders": [{"order": "the ground state's order (spins opposed in all of the Mn–Mn pairs at 4.16 Å and none at 4.98 Å)", "energy_meV_per_magnetic_atom": -4.8}, {"order": "parallel spins on Mn with Rh opposed", "energy_meV_per_magnetic_atom": 0}, {"order": "spins opposed in none of the Mn–Mn pairs at 4.16 Å and 2/3 at 4.98 Å", "energy_meV_per_magnetic_atom": 23}, {"order": "spins opposed in all of the Mn–Mn pairs at 4.16 Å and 2/3 at 4.98 Å", "energy_meV_per_magnetic_atom": 32}]}, "ground_state": {"method": "r²SCAN", "program": "dft", "energy_above_hull_meV_per_atom": 169}, "notes_on_the_results": {"notes": ["By their coarse meshes of k-points, the list's energies can be several meV off.", "The polarisation is averaged over about 0.1 eV, and is negative since it favours the minority spin.", "Spins are opposed in all of the Mn–Mn pairs at 4.17 Å and in none at 4.98 Å.", "This is the lowest state found from 21 collinear starts. The list's distances and energies, per Mn, are from rougher runs with fewer k-points, on the structure relaxed from parallel spins. With the two compared states relaxed and with the full k-points, this state lies 6.3 meV per Mn below the state whose large Mn spins are parallel. The list leaves out further states, from +23 up.", "The Mn ions lie on a symmetry axis and, by a rough count from the net moment, may have their d level partly filled. Uniform strains that split it led to no clearly lower state, but no run started from a Jahn–Teller distortion that alternates from ion to ion. So r²SCAN could have missed a gap that needs such a distortion, or an order of the orbitals or charges.", "It is a half-metal, with its gap in the majority spin. The polarisation's average reaches an edge of that gap, so the polarisation isn't a half-metal's 100% in the other spin, and the crystal may only be near one."]}}